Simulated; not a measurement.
{"formula": "BeGeAsP", "space_group": "Cc", "property": "band gap under pressure", "method": {"name": "r²SCAN, from cells of slightly less and more volume with the shape and atoms relaxed, at 0 K", "program": "dft", "known_error": "In our tests of r²SCAN on nine mostly stiff crystals without moments, the gap's dE/d ln V was on average 1.0 eV from the measured one and its dE/dP 7 meV per GPa, though a soft crystal's error per GPa can be many times that."}, "values": {"gap_slope_with_pressure_meV_per_GPa": -18.4, "gap_slope_with_log_volume_eV": 1.54, "least_direct_gap_slope_with_log_volume_eV": 1.95, "hydrostatic_bulk_modulus_GPa": 83.7}, "structure": {"cell": {"a": 7.485, "b": 7.485, "c": 6.491, "beta": 125.17}, "sites": [["Be", "4a", 0, 0.1336, 0], ["Ge", "4a", 0.0134, 0.3802, 0.5], ["As", "4a", 0.1179, 0.1106, 0.7502], ["P", "4a", 0.1448, 0.3625, 0.2499]], "relaxed_in": "r²SCAN", "starting_structure": "a calculated one from the Open Quantum Materials Database"}, "ground_state": {"method": "r²SCAN", "program": "dft", "energy_above_hull_meV_per_atom": 3, "band_gap_eV": 0.97, "magnetic_order": "none"}, "notes_on_the_results": {"notes": ["With 2% less and more volume (steps of 0.02 in ln V), and the shape and atoms relaxed, the pressure changes by +1.74 and −1.61 GPa, which is a bulk modulus of 83.7 GPa. Each 1% of volume changes a by 0.34%, b by 0.34% and c by 0.32%, and the angles too.", "The r²SCAN gap changes by −32 meV when squeezed and by +30 meV when stretched, so dE/d ln V is 1.54 eV and dE/dP is −18.4 meV per GPa.", "The least direct gap changes by −40 meV when squeezed and by +38 meV when stretched, so its dE/d ln V is 1.95 eV and its dE/dP is −23.2 meV per GPa.", "The remaining notes are on the crystal's structure and ground state.", "At its size, the gap in r²SCAN is typically 20 to 40% too narrow, by our tests, and can be under half the real one."]}, "run_times": {"this_property": ["r²SCAN relaxation in a fixed cell, 7 runs (8 atoms, 245 k-points): from 8 s (1 step) to 13 s (4 steps) on 16 vCPUs (AMD EPYC), summing to 78 s.", "r²SCAN single point with band energies, 3 runs (8 atoms, bands at 47 k-points): from 11 s (75 k-points) to 14 s (147 k-points) on 4 vCPUs (AMD EPYC), summing to 39 s.", "Together these used 23 vCPU-minutes."]}}